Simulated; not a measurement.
{"formula": "SrCa2SnN", "space_group": "P4/mmm", "property": "optical response and colour of a metal", "method": {"name": "r²SCAN+rVV10", "program": "dft", "known_error": "In our tests on 21 metals, its reflectance near 633 nm missed the measured one by 4 percentage points in the median, but by 19 to 28 in copper, TiN and AuAl₂, and in an earlier test by 38 in VN."}, "notes": ["The spectrum is that of independent particles, without local fields or spin–orbit coupling. The free electrons' damping isn't calculated, but taken as 0.1 eV. The transitions between bands are smeared by 0.1 eV, and their lifetimes, which would smooth peaks and dips, are left out.", "A reflectance is a flat surface's at normal incidence, and the colour is that of its mirror reflection in daylight. They and ε are means over polarisations. The film is free-standing and has that mean ε, and the sunlight is AM1.5G. The sphere is far smaller than the wavelength, and a value for a range is a mean over photon energy. The dip is the lowest clear local minimum from 390 to 750 nm, and its place is only rough.", "These are the figures of the magnetic order that is given, and can change much with that order. The plasma energy and colour can be far off if the moments are false.", "The lowest plasmon is taken as the first energy at which ε₁ rises through zero with an ε₂ under 2, or under 5 if that zero is sharp. The strongest peak of energy loss can lie far higher."], "caution": "The crystal's structure or ground state is in some doubt; see the notes after the results.", "structure": {"cell": {"a": 4.879, "c": 5.219}, "sites": [["Sr", "1a", 0, 0, 0], ["Ca", "2e", 0, 0.5, 0.5], ["Sn", "1c", 0.5, 0.5, 0], ["N", "1b", 0, 0, 0.5]], "relaxed_in": "r²SCAN+rVV10", "starting_structure": "a calculated one from the Alexandria database"}, "values": {"unscreened_plasma_energy_of_free_electrons_eV": 2.88, "least_unscreened_plasma_energy_over_polarisations_eV": 1.98, "polarisation_of_plasmon_and_onset": "across c", "lowest_plasmon_eV": 1.88, "interband_onset_eV": null, "width_of_clear_window_above_plasmon_eV": 0.0, "reflectance_percent": {"450 nm": 26, "550 nm": 18, "633 nm": 14, "650 nm": 18}, "permittivity_at_633_nm": {"ε1": 3.9, "ε2": 1.4}, "dip_in_reflectance": {"wavelength_nm": 620, "reflectance_percent": 13}, "interband_ε2": {"0.5 eV": 13, "0.75 eV": 16, "1 eV": 11, "1.25 eV": 5.4, "1.5 eV": 3.5, "2 eV": 1.3, "3 eV": 5.5, "5 eV": 5.4}, "colour_CIELAB": {"L*": 49, "a*": -2, "b*": -15, "C*": 15}, "sunlight_absorbed_by_an_opaque_piece_percent": 65, "daylight_through_a_10_nm_film_percent": 74, "width_of_hyperbolic_range_eV": 0.0, "absorption_of_a_small_sphere_in_water_um2_per_um3": {"400 to 700 nm": 8.7, "700 to 1350 nm": 18}, "mean_interband_ε2_from_800_to_2500_nm": 10}, "ground_state": {"method": "r²SCAN+rVV10", "program": "dft", "energy_above_hull_meV_per_atom": 27, "magnetic_order": "ferromagnetic", "kind_of_order_is_decided_in_this_method": false}, "notes_on_the_results": {"notes": ["The free electrons' plasma energy is 2.88 eV (3.2 across c and 2.0 along c). The plasmon is given for light polarised across c, where the crystal conducts best. With the transitions between bands, the lowest plasmon lies at 1.88 eV, where that polarisation's ε₁ rises through zero and ε₂, with the free electrons' part, is 1.8. By axis, the lowest plasmons are: 1.88 eV across c and 1.32 eV (a zero at 0.39 eV is too damped) along c.", "Up to 8 eV, the mean ε₂ of the transitions between bands has local peaks of 17 at 0.7 eV and 15 at 3.7 eV. For light polarised across c, the ε₂ of the transitions between bands is already over 1 at 0.3 eV, the lowest energy that is looked at, so no onset is given. But it falls under 1 higher up. Counting only energies below 5 eV, it stays there longest from 2.00 eV, and that stretch ends at 2.23 eV. It is over 1 at the plasmon, so no clear window, in which it would stay under 1, opens there.", "At 633 nm, by axis, ε is 0.93 + 1.3i across c and 9.8 + 1.6i along c. Depending on the polarisation, it reflects 7% across c and 27% along c, a contrast of 20 points.", "Between 0.5 and 5 eV, a small sphere of it in water absorbs with its most prominent peak at 1.75 eV, where its cross-section for each volume is 26 μm² per μm³ and ε is −1.2 + 3.1i for the polarisation that absorbs most. By 5 eV that cross-section has risen further, to 93. The sphere's plasmon needs ε₁ near −3.5 and a small ε₂.", "From 3.86 eV to 4.58 eV, ε₁ is negative for one polarisation and positive for another, and that is the widest of several such stretches. But to count as hyperbolic it has to be larger in size than ε₂ in both, and no such range is 0.05 eV wide. Within that stretch it comes nearest at 3.96 eV, where ε is 1.9 + 9.5i across c and −3.4 + 16i along c.", "The remaining notes are on the crystal's structure and ground state.", "The magnetic order is undecided, since the lowest states are too close to rank with confidence. DFT often gives a metal weak moments that the real one lacks, so this one's may not be real."]}, "run_times": {"this_property": ["r²SCAN+rVV10 single point with independent-particle optics (5 atoms, 686 k-points, 75 bands, k·p interpolation between the k-points, spin-polarised): 83 s on 4 vCPUs (AMD EPYC)."]}}